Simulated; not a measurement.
{"formula": "PbTe", "space_group": "Fm-3m", "property": "relaxed structure and ground state", "method": {"name": "r²SCAN+D4", "program": "dft", "in_general": "The crystal is relaxed with density functional theory in a plane-wave PAW code, using r²SCAN+D4, with spin. That is r²SCAN, a meta-GGA functional, with the D4 correction for dispersion forces. DFT starts from a learned potential's guess (PET-MAD or PET-OMat) where that lies near the starting structure, and from the starting structure too where the guess goes far. A few collinear magnetic orders are tried wherever a moment survives, and the relaxation keeps the starting symmetry unless such an order lowers it. All this is at 0 K, for perfectly ordered crystals, without zero-point energy, spin–orbit coupling or a Hubbard U. D4 adds an attraction between pairs of atoms, whose strength goes by their elements, their numbers of neighbours and their estimated charges, and a term for triples. For many elements the pairs' strength can change abruptly with the number of neighbours, which put steps of up to 40 meV per atom in the energies of their measured crystals as we scaled the cells. Such steps turned up with Be, Na, Mg, K, Ca, Cr, Mn, Fe, Co, Ni, Rb, Sr, Tc, Ru, Pd, In, Sn, Cs, Ba, Eu, Re, Os, Tl and Pb, though seldom with some of them. Smaller ones, of up to about 7 meV per atom, also turned up with some of the other elements, most often Mo and W.", "caveats": ["Spin–orbit coupling, which is left out, may narrow or close this gap. In our tests on 186 insulators with lead, pooled over methods from PBE and r²SCAN to hybrids and G₀W₀, it took 0.3 eV off the gap in the median, and up to 1.4."]}, "notes": ["The dispersion term of r²SCAN+D4 can change abruptly with an atom's number of neighbours. As we scaled measured crystals' cells, this put steps of up to 13 meV per atom in the energies of some with Pb. We didn't check this crystal or its elements' references for such a step. One could make its cell and energy wrong."], "values": {"volume_Å3_per_atom": 34.47, "density_g_per_cm3": 8.06, "formation_energy_eV_per_atom": -0.5, "band_gap_eV": 1.06, "least_direct_gap_eV": 1.06, "magnetic_order": "none"}, "structure": {"cell": {"a": 6.509}, "sites": [["Pb", "4a", 0, 0, 0], ["Te", "4b", 0.5, 0.5, 0.5]], "relaxed_in": "r²SCAN+D4", "starting_structure": "a measured one from the Crystallography Open Database", "before_relaxation": {"space_group": "Fm-3m", "cell": {"a": 6.454}, "sites": [["Pb", "4a", 0, 0, 0], ["Te", "4b", 0.5, 0.5, 0.5]]}}, "measured": ["Measured at 298 K: a = 6.454 Å (Noda et al., Acta Crystallographica C, 1987; COD 9011358). The relaxed volume is 2.6% larger."], "notes_on_the_results": {"notes": ["Relaxed PbTe: space group Fm-3m, 2 atoms in the primitive cell, 34.47 Å³ per atom, 8.06 g/cm³", "Neighbours: Pb has 6 Te at 3.25 Å [PbTe₆ octahedron]. Te has 6 Pb at 3.25 Å.", "Formation energy: −0.500 eV per atom, from fcc Pb (space group Fm-3m) and trigonal Te (space group P3_121).", "Magnetism: no moments survive from a start with parallel spins.", "Band gap (r²SCAN+D4): 1.06 eV, direct, at L. Spin–orbit coupling, which is left out, may narrow or close this gap. In our tests on 186 insulators with lead, pooled over methods from PBE and r²SCAN to hybrids and G₀W₀, it took 0.3 eV off the gap in the median, and up to 1.4."]}, "run_times": {"this_calculation": ["r²SCAN+D4 single point, 2 runs (2 atoms): 3 s (5×5×5 k-mesh, spin-polarised) and 9 s (8×8×8 k-mesh) on 4 vCPUs (Intel Xeon).", "r²SCAN+D4 relaxation (2 atoms, 5×5×5 k-mesh, 5 steps): 4 s on 4 vCPUs (Intel Xeon).", "r²SCAN+D4 single point with band energies, 2 runs (2 atoms, 5×5×5 k-mesh): 2 s (bands at 47 k-points) and 8 s (bands at 13 k-points) on 4 vCPUs (Intel Xeon).", "Together these used 1.7 vCPU-minutes."]}}